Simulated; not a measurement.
{"fragment": "CH3CH(CH2)CH3", "formula": "C4H9", "abbreviations": {"CH3CH(CH2)CH3": "isobutyl, C4H9"}, "face": "CoAl(110)", "about": "Part of a network of reactions for the thermal atomic layer deposition of CoAl on itself. The slab was cut from the crystal at rev-vdW-DF2's lattice (a = 2.839 Å), and is 6.2 Å thick, with its lowest 50% of atoms held and Al and Co outermost. It's the face that NiAl and RhAl have lowest in rev-vdW-DF2, and its surface energy is 5% above that of CoAl's own lowest, (210), at the middle of the film's range of chemical potentials. In rev-vdW-DF2's tests of this slab with Cl, CO and an adatom, a finer k-mesh than the energies' moved an energy of adsorption by up to 0.02 eV (0.8%), a wider cell (where the site was the same) by 0.006 eV (0.3%), and more held layers by 0.04 eV (1.9%), where the percentages are of those energies' mean size. The clean slab has no moment in rev-vdW-DF2, but r²SCAN+rVV10 has a magnetic state that is 41 meV an atom lower, which isn't used.", "method": "Plane-wave PAW DFT. rev-vdW-DF2 made the structures and vibrations, from starts that learned potentials proposed, and r²SCAN+rVV10, optB88-vdW and RPBE are single points on those structures. optB88-vdW is close kin to rev-vdW-DF2, so their agreement shows little, and RPBE has no dispersion, so it binds large fragments too weakly. A star marks what is adsorbed. Each fragment is alone in its cell on a clean face, where a film that grows is crowded and rough. Energies are electronic, with no zero-point energy unless they say so. The slab is Al32Co32, with its lowest 32 atoms held, in a cell of 0.91 nm² by 25 Å, with a dipole correction. Its k-mesh is 2×2 shifted for structures and 3×3 shifted for energies, which are extrapolated from a Gaussian smearing of 0.2 eV. Each energy had a search for lower electronic states. rev-vdW-DF2's also tested for a magnet, and the other methods have spin only where it found one. Free molecules and solids were relaxed in rev-vdW-DF2 too, in cells and meshes of their own, and each method has one cutoff for them and the slab. Atoms count as bonded within 1.22 times the sum of their covalent radii plus 0.1 Å, and hollows of different stacking aren't told apart. Wavenumbers are with the slab held still, so by the reduced mass the stretch of a bond to one of its atoms is too low, by up to about half where that atom is much the lighter.", "search": "The learned potential PET-MAD relaxed 112 starts, which were made by docking it at random sites. It then tried 64 changes to the lowest. Another learned potential relaxed 144 more starts. DFT relaxed 5 of the proposed structures.", "known_errors": ["Against 9 binding energies of H, O and small molecules on Ru, Rh and Ir, derived from measurements, the mean absolute error was 0.33 eV (29% of the mean size) in rev-vdW-DF2, 0.49 (43%) in r²SCAN+rVV10, 0.33 (29%) in optB88-vdW and 0.29 (25%) in RPBE. In rev-vdW-DF2, all of them were too strong. RPBE's error is mostly that of NH₃ and two alkanes, which it binds too weakly or not at all. In rev-vdW-DF2, 7 differences between them of over 0.2 eV (0.61 on average) were 25% off, and 100% had the right sign. So rev-vdW-DF2 missed our pass mark (0.2 eV and 25%, with differences under 50% off and 85% right in sign). Trends between faces are barely tested. No measured case had a halogen, a precursor or a large ligand, or was on Mo or a compound.", "A random 75 early fragments were searched again, about three times as hard and from another seed. In rev-vdW-DF2 that found a state over 0.1 eV lower (3% of a mean formation energy) in 6 of them, by at most 0.8 eV. The larger ones among them had had about 50 to 65 starts on PET-MAD, where later ones have 112."], "formation_energy_eV": {"reaction": "4 CH4(g) → CH3CH(CH2)CH3* + 3.5 H2(g)", "rev-vdW-DF2": 1.97, "r²SCAN+rVV10": 2.1, "optB88-vdW": 2.03, "RPBE": 3.37, "range": "1.40 eV, 59% of their mean size (0.13 eV without RPBE)", "signs": "agree"}, "in_rev-vdW-DF2": {"bonded": "C to 1 Al and 2 Co", "bonds_to_the_slab_Å": {"C1–Co(s)": [2.17, 2.17], "C1–Al(s)": [2.23]}, "own_bonds_Å": {"C1–C4": 1.56, "C4–C6": 1.53, "C4–C10": 1.53}, "bader_charge_e": -0.59, "bader_charges_e": {"C1": -0.61, "C4": 0.04, "C6": 0.02, "C10": 0.02}, "work_function_eV": {"clean": 5.0, "with_it": 4.35}, "d_band_centre_of_the_bonded_atoms_when_clean_eV": -0.72, "largest_move_of_a_slab_atom_Å": 0.16, "wavenumbers_cm-1": "47 67 70 157 193 222 235 280 297 386 487 502 797 894 907 941 1043 1048 1143 1159 1165 1241 1264 1338 1345 1366 1422 1429 1441 1444 2566 2578 2700 2923 2926 2983 2984 3003 3007", "poses_and_their_eV_above_it_on_the_structures_mesh": [["C to 1 Al and 2 Co", 0.0], ["C to 1 Al and 2 Co; H to 1 Co (×2); C to 1 Co", 0.11]], "structure_Å": "C1 0.00 0.00 1.54; H2 -0.05 1.11 1.76; H3 -1.07 -0.33 1.75; C4 0.92 -0.65 2.62; H5 1.74 -1.24 2.15; C6 0.12 -1.64 3.48; H7 -0.34 -2.42 2.86; H8 -0.68 -1.11 4.02; H9 0.78 -2.13 4.21; C10 1.60 0.42 3.47; H11 0.84 1.02 4.02; H12 2.28 -0.03 4.20; H13 2.18 1.12 2.85; Al(s) 1.29 -0.91 -0.04; Co(s) 0.35 1.38 -0.10; Co(s) -1.19 -0.79 -0.10"}, "run_times": ["a search for a fragment's poses with the learned potential PET-MAD (77 atoms): 483 s on 16 vCPUs (AMD EPYC).", "relaxations with a learned potential, and not DFT (77 atoms): 21 s on one shared H100.", "rev-vdW-DF2 relaxation of a slab, 6 runs (64 to 77 atoms): 17 to 282 s each on 16 vCPUs (AMD EPYC).", "rev-vdW-DF2 single point on a slab, with a search for lower electronic states, 3 runs (64 to 77 atoms): 11 to 433 s each on 16 vCPUs (AMD EPYC).", "r²SCAN+rVV10 single point on a slab, with a search for lower electronic states, 2 runs (64 to 77 atoms): 66 to 85 s each on 16 vCPUs (AMD EPYC).", "optB88-vdW single point on a slab, with a search for lower electronic states, 2 runs (64 to 77 atoms): 23 to 59 s each on 16 vCPUs (AMD EPYC).", "RPBE single point on a slab, with a search for lower electronic states, 2 runs (64 to 77 atoms): 18 to 36 s each on 16 vCPUs (AMD EPYC).", "rev-vdW-DF2 force constants of an adsorbate by finite differences in the DFT code, 3 runs (77 atoms): 320 to 426 s each on 16 vCPUs (AMD EPYC)."]}